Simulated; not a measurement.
{"formula": "Pd9In2Sn", "space_group": "P4/mmm", "property": "plasma frequency and Fermi velocity", "method": {"name": "r²SCAN", "program": "The DFT code and BoltzTraP2 26.3.1", "known_error": "In our tests on 28 metals, its plasma frequencies missed the measured ones by 13% in the median and were mostly too high, most of all in the magnets Fe and FeSn, at 1.7 and 2.6 times the measured."}, "notes": ["BoltzTraP2 interpolated the bands from 702 irreducible k-points. The sums over the Fermi surface are at 300 K, without spin–orbit coupling. The plasma frequency is Drude's, unscreened. All electrons are taken to have one mean free path λ, which isn't calculated. Correlations that make electrons heavier are left out."], "structure": {"cell": {"a": 3.997, "c": 12.017}, "sites": [["Pd", "1a", 0, 0, 0], ["Pd", "2e", 0, 0.5, 0.5], ["Pd", "2g", 0, 0, 0.3321], ["Pd", "4i", 0, 0.5, 0.1654], ["In", "2h", 0.5, 0.5, 0.334], ["Sn", "1c", 0.5, 0.5, 0]], "relaxed_in": "r²SCAN", "starting_structure": "a calculated one from the Alexandria database"}, "values": {"plasma_frequency_eV": 4.14, "rms_fermi_velocity_1e5_m_per_s": 3.88, "resistivity_times_mean_free_path_1e-16_ohm_m2": 13.2, "lowest_plasma_frequency_eV": 3.7, "highest_plasma_frequency_eV": 4.34, "resistivity_times_mean_free_path_along_best_axis_1e-16_ohm_m2": 12.7, "resistivity_times_mean_free_path_along_worst_axis_1e-16_ohm_m2": 14.4}, "ground_state": {"method": "r²SCAN", "program": "dft", "energy_above_hull_meV_per_atom": 22, "magnetic_order": "none"}, "notes_on_the_results": {"notes": ["The plasma frequency is 4.34 eV in the ab plane and 3.70 along c, with a root mean square of 4.14. On their own k-mesh, these sums have 0.70 states per eV and atom at the Fermi level.", "The resistivity times λ is 12.7 × 10⁻¹⁶ Ω m² in the ab plane and 14.4 along c, with a harmonic mean of 13.2."]}, "run_times": {"this_property": ["r²SCAN single point with band energies (12 atoms, 256 k-points, bands at 50 k-points): 28 s on 4 vCPUs (AMD EPYC).", "r²SCAN single point with band energies, 6 runs (12 atoms, 256 k-points): from 9 s (bands at 126 k-points) to 32 s (bands at 702 k-points) on 16 vCPUs (AMD EPYC), summing to 2.3 min.", "BoltzTraP2, band interpolation and Boltzmann transport, 4 runs (12 atoms, 9 bands): from 6 s (126 irreducible k-points) to 12 s (702 irreducible k-points) on 4 vCPUs (AMD EPYC), summing to 34 s.", "Together these used 40 vCPU-minutes."]}}